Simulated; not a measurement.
{"formula": "BaHf4S8", "space_group": "R-3m", "property": "surface energy and work function", "of": {"face": "(1 0 -1 1)", "terminations": ["2 S, with 2 Hf at 1.39 Å beneath it as cut", "2 S, with BaHf2 at 1.41 Å beneath it as cut"]}, "method": {"name": "r²SCAN+rVV10 on a slab", "program": "dft", "known_error": "In our r²SCAN tests, work functions were 0.2 eV too low on average and up to 0.7 (37 faces of 16 crystals), and five elements' mean surface energies within 21% of measurement; compounds' are untested."}, "notes": ["The surface stress is rough: in our test on one face of a metal, it went from 0.8 to 1.9 N/m with the mesh and the thickness.", "The cut parts a slightly buckled plane of atoms, and a face that ends in the whole plane can have very different values.", "The cut breaks 7.1 Hf–S (2.54 to 2.57 Å) and 3.6 Ba–S (3.09 Å) bonds per nm², for the two new faces together.", "The slab's two sides differ, so its energy and stress are their means, and any pair of numbers is in the order of the terminations.", "The slab is bare and stoichiometric. A learned potential (PET-OMat) chose its cut and starting positions, from which r²SCAN+rVV10 relaxed it, with its middle held. A reconstruction may have been missed, and no other thickness was tried.", "The values leave out spin–orbit coupling."], "caution": "Some of these results are doubtful; see the notes after them.", "structure": {"cell": {"a": 7.202, "c": 22.577}, "sites": [["Ba", "3a", 0, 0, 0], ["Hf", "3b", 0, 0, 0.5], ["Hf", "9d", 0.5, 0, 0.5], ["S", "6c", 0, 0, 0.2316], ["S", "18h", 0.1649, 0.8351, 0.566]], "relaxed_in": "r²SCAN+rVV10", "starting_structure": "a calculated one from the Alexandria database", "slab": {"atoms": 26, "thickness_A": 12.0, "surface_cell": {"a": 7.2, "b": 8.6, "gamma": 114.8}}}, "values": {"mean_surface_energy_J_per_m2": 0.79, "work_function_eV": [5.1, 3.95], "mean_tensile_surface_stress_averaged_over_directions_N_per_m": 1.0, "outer_atoms_move_out_from_slab_middle_A": [{"S": 0.19}, {"S": {"least": -0.07, "greatest": 0.18}}]}, "ground_state": {"method": "r²SCAN+rVV10", "program": "dft", "energy_above_hull_meV_per_atom": 12, "magnetic_order": "none"}, "notes_on_the_results": {"notes": ["Those differ slightly, which adds to the error of any difference between the runs, and can by itself fail a check.", "Relaxing moves S atoms by up to 1.4 Å, so the values are of a face that has rearranged, and may no longer end as it was cut."]}, "run_times": {"this_property": ["The learned potential PET-OMat, first guess at the structure, which DFT may not use (13 atoms): 10 s on 4 vCPUs (AMD EPYC).", "The learned potential PET-OMat, screening and relaxations of candidate slabs, 3 runs (at most 112 atoms): from 64 s (1 face) to 5.3 min (13 faces) on 16 vCPUs, summing to 7.5 min.", "r²SCAN+rVV10 relaxation in a fixed cell (26 atoms, 25 k-points, cell with vacuum, 4 steps): 3.0 min on 16 vCPUs (Intel Xeon).", "r²SCAN+rVV10 single point (26 atoms, 64 k-points, cell with vacuum): 78 s on 16 vCPUs (Intel Xeon).", "r²SCAN+rVV10 single point, 7 runs: from 40 s (13 atoms, 576 k-points) to 3.1 min (52 atoms, 40 k-points, cell with vacuum) on 16 vCPUs (Intel Xeon), summing to 12 min.", "r²SCAN+rVV10 relaxation in a fixed cell, 3 runs (cell with vacuum): from 69 s (26 atoms, 25 k-points, 7 steps) to 3.3 min (26 atoms, 25 k-points, 9 steps) on 16 vCPUs (Intel Xeon), summing to 7.1 min.", "Together these used 8.4 vCPU-hours.", "These runs were for 4 cuts of its faces together."]}}